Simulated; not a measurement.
{"formula": "Pb4Zr3TiO12", "space_group": "Cm", "property": "phonon spectrum", "method": {"name": "harmonic phonons by finite displacements in r²SCAN", "program": "Our DFT code for the forces and phonopy 4.13 for the interpolation, with our own scripts for the force constants and sums", "known_error": "In our tests of r²SCAN, 11 of 136 crystals with a measured structure had an imaginary mode, and in 7 crystals whose lowest mode was at 20i to 73i cm⁻¹, VASP's lay within 9 cm⁻¹ of it."}, "notes": ["The force constants are from frozen waves at 6 distinct wavevectors, on a superlattice that is at least 8 Å across.", "The LO–TO splitting is from Born charges and ε∞ found by perturbation theory in our DFT code with r²SCAN.", "The zone's boundary is listed only where a wave doubles the cell.", "The dispersion's lines are in the reciprocal axes of the conventional cell, and run from Γ up to the wave that doubles the primitive cell. A point with * is interpolated, which is least sure for the lowest branches, and can make a real mode imaginary. At ζ = 0 the longitudinal modes have their shift for that direction. On a superlattice under 10 Å across, a low mode with * can be off by half or more, as one was in our test of HfVGe.", "A negative frequency is an imaginary one.", "Wavevectors q are in the reciprocal axes of the conventional cell.", "The vibrations are calculated without spin–orbit coupling, which can shift them with such heavy atoms.", "The remaining notes are on the crystal's structure and ground state.", "In a wide-gap oxide of Ti, V, Nb, Ta, Mo or W, the gap in r²SCAN is typically 0 to 15% below the measured edge of absorption, by our tests.", "With spin–orbit coupling a gap in r²SCAN is usually too narrow, so it needn't be nearer the real one than the gap without."], "caution": "Some of these results are doubtful; see the notes after them.", "values": {"has_imaginary_modes": true, "most_imaginary_frequency_cm-1": -48, "most_imaginary_at": "q = (0, 0, 1/2)", "highest_frequency_cm-1": 810, "optical_frequencies_at_gamma_cm-1": [27, 34, 38, 56, 69, 70, 76, 80, 83, 84, 90, 92, 129, 131, 132, 133, 147, 171, 174, 197, 199, 213, 221, 222, 223, 231, 237, 238, 251, 265, 265, 274, 282, 286, 290, 294, 302, 312, 313, 330, 337, 361, 430, 437, 448, 473, 480, 512, 514, 515, 541, 567, 567, 587, 714, 718, 779], "frequencies_at_zone_boundary_cm-1": {"q = (0, 0, 1/2)": [-48, 22, 23, 35, 43, 46, 53, 59, 64, 77, 77, 81, 84, 90, 98, 127, 131, 151, 152, 159, 163, 178, 197, 208, 213, 227, 243, 248, 259, 263, 268, 273, 275, 287, 287, 292, 305, 306, 308, 311, 338, 346, 360, 366, 399, 418, 422, 429, 464, 495, 526, 542, 546, 572, 576, 601, 733, 769, 769, 810], "q = (1/2, 1/2, 1/2)": [14, 33, 37, 40, 50, 52, 54, 58, 60, 77, 79, 86, 89, 93, 133, 136, 146, 157, 160, 167, 179, 187, 193, 201, 209, 227, 233, 245, 249, 256, 259, 273, 277, 279, 286, 295, 300, 306, 312, 324, 330, 347, 355, 361, 397, 405, 411, 425, 477, 512, 532, 536, 565, 569, 575, 602, 749, 760, 777, 803], "q = (1, 0, 0)": [23, 30, 42, 44, 56, 58, 62, 64, 70, 75, 81, 85, 104, 122, 131, 133, 135, 144, 151, 153, 174, 184, 191, 202, 205, 210, 228, 234, 239, 246, 247, 258, 262, 265, 269, 275, 285, 294, 304, 309, 313, 325, 333, 344, 391, 397, 438, 447, 502, 516, 517, 520, 544, 547, 575, 584, 700, 736, 736, 755], "q = (1/2, 1/2, 0)": [33, 35, 39, 42, 52, 53, 61, 62, 75, 76, 78, 80, 105, 108, 123, 130, 134, 137, 158, 159, 172, 186, 189, 191, 200, 215, 223, 228, 235, 241, 245, 253, 264, 269, 280, 284, 286, 290, 302, 310, 323, 325, 332, 350, 411, 413, 434, 441, 477, 509, 515, 516, 538, 557, 565, 584, 691, 718, 733, 768], "q = (1, 0, 1/2)": [35, 37, 40, 43, 46, 47, 51, 56, 76, 79, 80, 84, 99, 122, 125, 141, 156, 162, 173, 176, 189, 191, 194, 203, 212, 214, 237, 239, 239, 247, 256, 265, 266, 281, 281, 289, 299, 301, 318, 329, 330, 348, 350, 365, 388, 396, 407, 421, 494, 523, 525, 555, 566, 569, 572, 600, 765, 771, 774, 787]}, "dispersion_cm-1": {"(ζ, 0, 0)": {"ζ = 0": [0, 0, 0, 27, 34, 38, 56, 69, 70, 76, 81, 84, 89, 92, 109, 129, 131, 133, 134, 150, 171, 174, 199, 200, 213, 221, 222, 227, 237, 238, 241, 252, 265, 272, 282, 284, 290, 294, 302, 312, 313, 330, 337, 356, 412, 431, 437, 451, 473, 492, 512, 515, 538, 541, 567, 585, 676, 718, 719, 779], "ζ = 1/2*": [14, 28, 37, 39, 40, 58, 64, 67, 68, 80, 81, 82, 100, 109, 116, 129, 130, 144, 144, 160, 165, 175, 193, 197, 204, 225, 225, 231, 234, 246, 248, 255, 261, 272, 275, 279, 282, 293, 299, 314, 315, 331, 331, 347, 407, 416, 436, 444, 489, 507, 515, 517, 540, 548, 568, 584, 686, 724, 726, 772], "ζ = 1": [23, 30, 42, 44, 56, 58, 62, 64, 70, 75, 81, 85, 104, 122, 131, 133, 135, 144, 151, 153, 174, 184, 191, 202, 205, 210, 228, 234, 239, 246, 247, 258, 262, 265, 269, 275, 285, 294, 304, 309, 313, 325, 333, 344, 391, 397, 438, 447, 502, 516, 517, 520, 544, 547, 575, 584, 700, 736, 736, 755]}, "(0, ζ, 0)": {"ζ = 0": [0, 0, 0, 27, 34, 38, 56, 69, 70, 76, 80, 83, 90, 92, 120, 131, 132, 132, 134, 147, 171, 174, 197, 200, 218, 221, 223, 231, 237, 238, 251, 261, 265, 274, 281, 286, 288, 293, 302, 311, 313, 330, 331, 361, 390, 430, 437, 448, 480, 488, 512, 514, 528, 566, 567, 587, 687, 714, 722, 779], "ζ = 1/2*": [31, 35, 39, 40, 40, 58, 60, 64, 65, 75, 82, 87, 95, 118, 125, 128, 130, 140, 143, 157, 171, 177, 180, 199, 213, 214, 226, 229, 237, 244, 248, 261, 265, 274, 278, 280, 286, 289, 302, 311, 317, 326, 333, 354, 393, 409, 437, 446, 490, 504, 514, 516, 533, 561, 569, 585, 693, 719, 726, 771], "ζ = 1": [23, 30, 42, 44, 56, 58, 62, 64, 70, 75, 81, 85, 104, 122, 131, 133, 135, 144, 151, 153, 174, 184, 191, 202, 205, 210, 228, 234, 239, 246, 247, 258, 262, 265, 269, 275, 285, 294, 304, 309, 313, 325, 333, 344, 391, 397, 438, 447, 502, 516, 517, 520, 544, 547, 575, 584, 700, 736, 736, 755]}, "(0, 0, ζ)": {"ζ = 0": [0, 0, 0, 27, 34, 38, 56, 69, 70, 76, 81, 84, 89, 92, 111, 129, 132, 132, 133, 149, 174, 177, 199, 205, 213, 221, 222, 230, 237, 237, 246, 254, 265, 268, 276, 282, 290, 294, 301, 308, 312, 313, 337, 361, 407, 430, 437, 449, 473, 489, 513, 515, 541, 556, 567, 571, 697, 716, 718, 779], "ζ = 1/4*": [30, 36, 37, 41, 47, 51, 54, 59, 67, 74, 80, 82, 89, 107, 123, 135, 138, 149, 151, 169, 176, 185, 186, 194, 204, 216, 222, 233, 241, 242, 256, 260, 277, 279, 280, 286, 292, 298, 301, 309, 333, 335, 352, 365, 410, 414, 422, 436, 470, 498, 528, 546, 547, 555, 566, 589, 712, 739, 742, 790], "ζ = 1/2": [-48, 22, 23, 35, 43, 46, 53, 59, 64, 77, 77, 81, 84, 90, 98, 127, 131, 151, 152, 159, 163, 178, 197, 208, 213, 227, 243, 248, 259, 263, 268, 273, 275, 287, 287, 292, 305, 306, 308, 311, 338, 346, 360, 366, 399, 418, 422, 429, 464, 495, 526, 542, 546, 572, 576, 601, 733, 769, 769, 810]}}, "density_of_states": {"bin_width_cm-1": 50, "percent_of_modes": [8, 13, 7, 10, 10, 13, 9, 4, 5, 2, 6, 5, 0, 0, 3, 3, 0], "percent_imaginary": 0.2}, "mean_frequency_cm-1": null, "zero_point_energy_meV_per_atom": null, "vibrational_entropy_J_per_K_mol_atoms": null, "isochoric_heat_capacity_J_per_K_mol_atoms": null}, "structure": {"cell": {"a": 11.717, "b": 11.62, "c": 4.187, "beta": 91.04}, "sites": [["Pb", "2a", 0, 0, 0], ["Pb", "2a", 0.4882, 0, 0.0007], ["Pb", "4b", 0.2388, 0.2431, 0.9941], ["Zr", "2a", 0.7169, 0, 0.5518], ["Zr", "4b", 0.4684, 0.2524, 0.5506], ["Ti", "2a", 0.2217, 0, 0.5313], ["O", "2a", 0.2031, 0, 0.1003], ["O", "2a", 0.697, 0, 0.0725], ["O", "4b", 0.0772, 0.3811, 0.5991], ["O", "4b", 0.085, 0.1171, 0.6028], ["O", "4b", 0.324, 0.1224, 0.5955], ["O", "4b", 0.3277, 0.3656, 0.5997], ["O", "4b", 0.4475, 0.2468, 0.0699]], "relaxed_in": "r²SCAN", "starting_structure": "a calculated one from the Open Quantum Materials Database"}, "ground_state": {"method": "r²SCAN", "program": "our DFT code", "energy_above_hull_meV_per_atom": 34, "magnetic_order": "none"}, "notes_on_the_results": {"notes": ["There are imaginary modes at 1 of the 6 wavevectors that were calculated. The lowest calculated mode is 48i cm⁻¹ at q = (0, 0, 1/2). It has 99% of its kinetic energy on O. O moves furthest. So the crystal would distort at 0 K, unless zero-point motion prevents it. Heat can make such a structure stable, which harmonic phonons can't show.", "The optical frequencies at Γ are without the shift of the longitudinal modes, which takes none above the highest.", "The sums over the modes don't count as values, since they need every mode to be real. With every imaginary mode, which is 0.2% of all, taken as a real one of the same size, the sums over the zone give a mean frequency of 284 cm⁻¹, a zero-point energy of 52.9 meV per atom, and at 298 K an entropy of 27.2 and a heat capacity of 20.6 J/(K·mol of atoms). The lowest gap in the spectrum runs from 374 to 385 cm⁻¹."]}, "run_times": {"this_property": ["Our DFT code, r²SCAN single point (20 atoms, 64 k-points): 47 s on 4 vCPUs (AMD EPYC).", "Our DFT code, r²SCAN single point, 285 runs: from 11 s (20 atoms, 64 k-points) to 53 s (40 atoms, 32 k-points) on 16 vCPUs (AMD EPYC), summing to 2.3 h.", "Our DFT code, r²SCAN DFPT permittivity and Born charges with their ground state (20 atoms, 40 k-points, further k-points of its own for the field's response): 20 s on 16 vCPUs (AMD EPYC).", "phonopy, phonon spectrum and thermal properties from given force constants (20 atoms): 16 s on 4 vCPUs (Intel Xeon).", "phonopy, phonon density of states from given force constants (20 atoms): 5 s on 4 vCPUs (Intel Xeon).", "phonopy, phonon dispersion from given force constants (20 atoms): 2 s on 4 vCPUs (Intel Xeon).", "Together these used 37 vCPU-hours."]}}